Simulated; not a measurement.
{"formula": "Al2CrO5", "space_group": "Cmcm", "property": "Bader charges", "method": {"name": "r²SCAN+U (U = 1 eV on Cr), with Bader's analysis of the density", "program": "our DFT code", "known_error": "In our tests on over 100 crystals, our DFT code's and VASP's mean charges of an element differed by 0.01 e in the median, and by about 0.3 e at most, in perchlorates, where our DFT code's match a calculation with all the electrons."}, "notes": ["Sites are numbered by element in the order of the structure's list, and are given only where an element's atoms differ by 0.05 e or more.", "A Bader charge is not an oxidation state: in a salt it's usually smaller, and in an alloy it also counts how the atoms share the space.", "Our own script averages the atoms' charges, and gives any maximum of the density on a bond between two like atoms of a non-metal or metalloid to those atoms.", "The remaining notes are on the crystal's structure and ground state.", "In our tests on oxides, the gap in r²SCAN with a U missed measured ones by 0.5 eV on average, and was about as often too wide as too narrow.", "r²SCAN+U can choose the wrong magnetic order, or give one to a crystal that really has none."], "values": {"mean_charges_e": {"Al": 2.59, "Cr": 2.09, "O": -1.46}, "charges_of_unlike_sites_e": {"O1": -1.34, "O2": -1.38, "O3": -1.59}, "mean_basin_volumes_Å3": {"Al": 3.2, "Cr": 7.1, "O": 13.1}}, "structure": {"cell": {"a": 3.562, "b": 9.333, "c": 9.478}, "sites": [["Al", "8f", 0, 0.1403, 0.0596], ["Cr", "4c", 0, 0.816, 0.25], ["O", "4c", 0, 0.2383, 0.25], ["O", "8f", 0, 0.0476, 0.6163], ["O", "8f", 0, 0.3122, 0.5716]], "relaxed_in": "r²SCAN+U (U = 1 eV on Cr)", "starting_structure": "a calculated one from the Alexandria database"}, "ground_state": {"method": "r²SCAN+U", "program": "our DFT code", "energy_above_hull_meV_per_atom": 62, "magnetic_order": "antiferromagnetic"}, "notes_on_the_results": {"notes": ["The remaining notes are on the crystal's structure and ground state.", "Another structure of this formula, one from the Materials Project in space group C2/c, lies 12 meV per atom below the crystal."]}, "run_times": {"this_property": ["Our DFT code, r²SCAN+U single point with Bader charges (32 atoms, 144 k-points, spin-polarised): 34 s on 16 vCPUs (AMD EPYC)."]}}